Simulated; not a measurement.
{"formula": "ZnAl2Te4", "space_group": "Fd-3m", "property": "relaxed structure and formation energy", "method": {"name": "r²SCAN+rVV10", "program": "dft"}, "notes": ["A learned potential took the relaxation's first steps, and DFT finished it. No distortion of lower symmetry was looked for, except any that an order of spins or orbitals brings, so the crystal may be unstable against one.", "The values with spin–orbit coupling rest on a further run, with no atom moved. All the others leave it out.", "The hull is built from a list of measured and predicted phases of these elements, in the same method. Most of those were relaxed by a learned potential and then loosely by DFT, which in a few left the potential's cell as it was.", "The formation energy is relative to hcp Zn, fcc Al and trigonal Te.", "Without spin–orbit coupling, a narrow gap in r²SCAN+rVV10 of a compound of Sb, Te, Hg or Tl can be too wide as well as too narrow.", "With spin–orbit coupling a gap in r²SCAN+rVV10 is usually too narrow, so it needn't be nearer the real one than the gap without."], "structure": {"origin_choice": 2, "cell": {"a": 11.5}, "sites": [["Zn", "8a", 0.125, 0.125, 0.125], ["Al", "16d", 0.5, 0.5, 0.5], ["Te", "32e", 0.2579, 0.2579, 0.2579]], "relaxed_in": "r²SCAN+rVV10", "before_relaxation": {"source": "a calculated one from the Open Quantum Materials Database", "space_group": "Fd-3m", "origin_choice": 2, "cell": {"a": 11.628}, "sites": [["Zn", "8a", 0.125, 0.125, 0.125], ["Al", "16d", 0.5, 0.5, 0.5], ["Te", "32e", 0.2587, 0.2587, 0.2587]]}}, "values": {"formation_energy_eV_per_atom": -0.48, "energy_above_hull_meV_per_atom": 72, "cohesive_energy_eV_per_atom": 3.22, "band_gap_eV": 0.86, "gap_is_direct": false, "least_direct_gap_eV": 1.07, "density_g_per_cm3": 5.5, "volume_Å3_per_atom": 27.16, "magnetic_order": "none", "formation_energy_with_spin_orbit_eV_per_atom": -0.472, "band_gap_with_spin_orbit_eV": 0.64, "least_direct_gap_with_spin_orbit_eV": 0.68, "dimensions_of_bonding": 3, "is_polar": false, "nearest_neighbours_Å": {"Zn–Te": 2.65, "Al–Te": 2.79}, "neighbours": {"Zn": "4 Te at 2.65 Å [ZnTe₄ tetrahedron]", "Al": "6 Te at 2.79 Å [AlTe₆ octahedron, angles 86 to 94°]", "Te": "1 Zn at 2.65 Å and 3 Al at 2.79 Å"}, "lowest_mixture_of_other_formulas": [{"formula": "Al2Te3", "space_group": "P2_1/c", "share_of_atoms": 0.714, "formation_energy_eV_per_atom": -0.526, "structure_is_from": "the Materials Project"}, {"formula": "ZnTe", "space_group": "F-43m", "share_of_atoms": 0.286, "formation_energy_eV_per_atom": -0.534, "structure_is_from": "the Materials Project"}], "energy_above_that_mixture_meV_per_atom": 49}, "measured": ["Measured on ZnAl2Te4 (defect chalcopyrite, I-4): density 4.95 g/cm³ (structure uncertain).", "Measured on ZnAl2Te4 (defect chalcopyrite, I-4): density 4.95 g/cm³ (structure assignment uncertain).", "Measured on ZnAl2Te4 (defect chalcopyrite (uncertain), I-4): density 4.95 g/cm³."], "notes_on_the_results": {"notes": ["Through its 4 Te, Zn shares corners with 12 Al. Through its 6 Te, Al shares edges with 6 Al, and corners with 6 Zn.", "The crystal lies 72 meV per atom above another structure of this formula, a measured one (COD 1537369) in space group I-4. That structure has a formation energy of −0.552 eV per atom and 30.4 Å³ per atom, and is listed with 7 atoms in its primitive cell. On its own mesh of k-points, that structure's gap is 2.0 eV in r²SCAN+rVV10.", "The relaxed crystal is itself among the listed phases, one built by analogy with a form of ZnAl₂S₄.", "No moments survive from a start with parallel spins.", "The band gap is indirect, from a point near k = (0.5, 0.5, 0) to a point near k = (0.13, 0, 0). The least direct gap lies at Γ. Here k is in the reciprocal axes of the conventional cell."], "on_the_method": {"known_error": "On compounds with a large volume per atom in our tests, it missed measured formation enthalpies by 0.06 eV per atom and volumes by 1.7% on average. Its competing phases and elements may have used any of our builds. Put on one zero, their energies agreed within 0.13 meV per atom in nine of ten, but about one magnetic run in fifty ended in another state."}}, "run_times": {"relaxation_and_ground_state": ["The learned potential PET-MAD, first guess at the structure, which DFT may not use (14 atoms): 21 s on 4 vCPUs (AMD EPYC).", "r²SCAN+rVV10 single point, 4 runs (14 atoms): from 5 s (3×3×3 k-mesh) to 9 s (128 k-points) on 4 vCPUs, summing to 30 s.", "r²SCAN+rVV10 relaxation (14 atoms, 4×4×4 k-mesh, 4 steps): 8 s on 16 vCPUs (AMD EPYC).", "r²SCAN+rVV10 single point with band energies (14 atoms, 4×4×4 k-mesh, bands at 33 k-points): 8 s on 16 vCPUs (AMD EPYC).", "r²SCAN+rVV10 single point with band energies, 2 runs (14 atoms, 4×4×4 k-mesh): 9 s (bands at 9 k-points) and 12 s (bands at 16 k-points) on 4 vCPUs (AMD EPYC).", "r²SCAN+rVV10+SOC single point with band energies, 2 runs (14 atoms, 3×3×3 k-mesh): 8 s (with a search for the band edges over many further k-points) and 11 s (bands at 10 k-points) on 16 vCPUs (AMD EPYC).", "Together these used 14 vCPU-minutes."]}}